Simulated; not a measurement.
{"formula": "BaTb2S4", "space_group": "Pnma", "property": "point defect", "of": {"defect": "interstitial Tb"}, "method": {"name": "DD-RSH-CAM supercell at one k-point, with the atoms held where r²SCAN+rVV10 left them after a search in PBEsol, and corrected for its size, with the 4f electrons of Tb held in the core, as many as Tb³⁺ has", "program": "VASP 6.6.1, with our DFT code for the band gap and the permittivities, and pydefect 0.10.1 for the correction", "known_error": "This sort of defect wasn't checked systematically, but donors' levels deeper than 0.1 eV were 0.4 eV from measured ones on average, and anion vacancies' 0.2 eV; any level at which the 4f shell of Tb gains or loses an electron is missing, and so is any charge that needs one."}, "notes": ["Charges from +3 to −1 were calculated, in a supercell of 84 atoms whose images lie 12.1 Å apart. There, at one mean-value k-point, away from Γ, VASP relaxed 14 defect structures with PBEsol, and then, with r²SCAN+rVV10, the best at each charge that the defect held. A relaxation stops, often at its first step in the second functional, once it is predicted to gain under 4 meV more in the first or 8 meV in the second, and that gain is counted. One that runs out of steps may have up to 50 meV left. The size correction (after Kumagai and Oba) uses a static permittivity of 13.7 to 15.5 by axis.", "VASP then ran DD-RSH-CAM on five of the defect's structures and on the perfect cell, with the atoms held. Those are the states that were stable in r²SCAN or might become so, and the hybrid hasn't tested any other charge. The valence-band top is the perfect cell's highest level, moved by r²SCAN's step from its k-point to the true top, and the gap of 3.0 eV is DD-RSH-CAM's by our DFT code. The 4f electrons of Tb are held in the core, so any band edge, level or trapping that they would bring is left out. DD-RSH-CAM's share of exact exchange falls from 100% at short range to 18% at long range, which is the inverse of the crystal's electronic permittivity, and is half way between at 0.4 Å.", "Only its likeliest places were calculated, so a lower one may have been missed.", "The remaining notes are on the crystal's structure and ground state.", "Tb is calculated as trivalent, with its 4f electrons held in the core, so their moment and levels are left out. Its PAW file is pslibrary's, regenerated with an added f projector that was set by agreement with VASP.", "The gap in r²SCAN+rVV10 is usually too narrow, but the 4f levels that are left out, above all Pr's and Tb's, can really lie inside a wide gap, and make the real one narrower still."], "caution": "Some of these results are doubtful; see the notes after them.", "structure": {"cell": {"a": 12.22, "b": 4.044, "c": 14.525}, "sites": [["Ba", "4c", 0.2432, 0.25, 0.1614], ["Tb", "4c", 0.0697, 0.25, 0.392], ["Tb", "4c", 0.0781, 0.25, 0.8979], ["S", "4c", 0.0808, 0.25, 0.5781], ["S", "4c", 0.2916, 0.25, 0.8345], ["S", "4c", 0.3737, 0.25, 0.5229], ["S", "4c", 0.4791, 0.25, 0.2827]], "relaxed_in": "r²SCAN+rVV10", "starting_structure": "a calculated one from the Materials Project"}, "values": {"stable_charges": null, "transition_levels": null}, "ground_state": {"method": "r²SCAN+rVV10", "program": "our DFT code", "energy_above_hull_meV_per_atom": 0, "magnetic_order_without_4f_moments": "none"}, "notes_on_the_results": {"notes": ["Its levels in DD-RSH-CAM aren't settled, since at a charge of 0 a carrier has a wide orbital, which in so small a cell gains up to 0.2 eV too much by exchange with itself.", "Counting from the valence-band top, the study from r²SCAN+rVV10's energies, in HSE06's gap of 2.6 eV, has (+3/+2) at 1.90 eV; (+2/+1) not settled; (+1/0) not settled. That puts (+3/+2) 0.67 eV below HSE06's conduction-band bottom. That study's energy at a charge of +2 isn't plain r²SCAN's, whose self-interaction tends to spread a carrier. The trapped electron's energy is taken from its orbital, as calculated in the same structure without that carrier. Not all of that study's levels are settled.", "These further numbers aren't settled. By DD-RSH-CAM's own states, at +3, +2, +1 and 0, (+3/+2) lies 0.73 eV below the conduction-band bottom, (+2/+1) lies 0.39 eV below the conduction-band bottom and (+1/0) lies 0.12 eV below the conduction-band bottom. The energy of so spread an electron depends on the cell. At its one k-point, the perfect crystal's lowest empty level lies 0.29 eV above the conduction-band bottom, and the electron gains up to 0.25 eV by exchange with itself."]}, "run_times": {"this_property": ["Our DFT code, r²SCAN DFPT permittivity and Born charges with their ground state (28 atoms, 24 k-points, 160-point k-mesh for the field's response in a reduced basis): 13 min on 16 vCPUs (AMD EPYC).", "Our DFT code, RPA@r²SCAN dielectric matrix at one q-point with its ground state (28 atoms, 2 k-points, 2,995 empty bands, 100 eV screening cutoff): 4.3 min on 16 vCPUs (Intel Xeon).", "Our DFT code, DD-RSH-CAM single point (28 atoms, 12 k-points): 2.9 min on 32 vCPUs (Intel Xeon).", "Our DFT code, r²SCAN single point (28 atoms, 12 k-points): 29 s on 4 vCPUs (Intel Xeon).", "Our DFT code, r²SCAN single point (28 atoms, 81 k-points): 12 s on 16 vCPUs (Intel Xeon).", "Our DFT code, r²SCAN single point with band energies (28 atoms, 12 k-points, bands at 45 k-points): 22 s on 16 vCPUs (Intel Xeon).", "Our DFT code, r²SCAN single point with band energies, 2 runs (28 atoms, bands at 4 k-points): 35 s (24 k-points) and 40 s (12 k-points) on 4 vCPUs (Intel Xeon).", "Our DFT code, HSE06 single point (28 atoms, 12 k-points): 2.6 min on 32 vCPUs (Intel Xeon).", "Our DFT code, r²SCAN DFPT Γ-point phonons, permittivity and Born charges with their ground state (28 atoms, 24 k-points, 160-point k-mesh for the field's response in a reduced basis): 34 min on 16 vCPUs (Intel Xeon).", "pydefect, finite-size charge corrections, 26 runs: 2 to 8 s each on 4 vCPUs (AMD EPYC), summing to 77 s.", "Its runs, timed or not, include those on the perfect crystal, and the semilocal search for the defect's structures."]}}